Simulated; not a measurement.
{"formula": "Ca6SbAs3", "space_group": "Cmc2_1", "property": "electric field gradients and quadrupole couplings", "method": {"name": "r²SCAN+rVV10", "program": "dft", "known_error": "In our tests on 74 crystals, 83 quadrupole couplings of various elements lay typically 10% from the measured ones, and within 25% four times in five, though small ones can be far off."}, "notes": ["The gradients are for atoms at rest. Vzz is the tensor's principal value of largest size. A coupling is the size of eQVzz/h, for the isotope's tabulated quadrupole moment Q (Stone, IAEA, INDC(NDS)-0833, 2021). A site's number counts its element's sites in the structure's order.", "Spin–orbit coupling is left out, which can move the gradients at and beside Sb. In our tests it moved some heavy elements' by next to nothing, and Bi's in Bi₂Se₃ by over half.", "The remaining notes are on the crystal's structure and ground state.", "Without spin–orbit coupling, a narrow gap in r²SCAN+rVV10 of a compound of Sb, Te, Hg or Tl can be too wide as well as too narrow."], "caution": "Some of these results are doubtful; see the notes after them.", "values": {"sites": {"Ca1": {"Vzz_1e21_V_per_m2": -2.26, "asymmetry": 0.12, "isotope": "43Ca", "quadrupole_coupling_size_MHz": 2.23, "highest_NQR_line_MHz": 0.476}, "Ca2": {"Vzz_1e21_V_per_m2": -1.38, "asymmetry": 0.13, "isotope": "43Ca", "quadrupole_coupling_size_MHz": 1.36, "highest_NQR_line_MHz": 0.29}, "Ca3": {"Vzz_1e21_V_per_m2": -2.47, "asymmetry": 0.84, "isotope": "43Ca", "quadrupole_coupling_size_MHz": 2.44, "highest_NQR_line_MHz": 0.483}, "Ca4": {"Vzz_1e21_V_per_m2": -2.71, "asymmetry": 0.56, "isotope": "43Ca", "quadrupole_coupling_size_MHz": 2.67, "highest_NQR_line_MHz": 0.554}, "Sb": {"Vzz_1e21_V_per_m2": 14.7, "asymmetry": 0.62, "isotope": "121Sb", "quadrupole_coupling_size_MHz": 193, "highest_NQR_line_MHz": 54.4}, "As1": {"Vzz_1e21_V_per_m2": -3.39, "asymmetry": 0.31, "Vzz_axis": "at 62° to its shortest bond (to Ca)", "isotope": "75As", "quadrupole_coupling_size_MHz": 25.5, "highest_NQR_line_MHz": 12.9}, "As2": {"Vzz_1e21_V_per_m2": 5.05, "asymmetry": 0.55, "Vzz_axis": "at 84° to its shortest bond (to Ca)", "isotope": "75As", "quadrupole_coupling_size_MHz": 38.0, "highest_NQR_line_MHz": 19.9}}}, "structure": {"cell": {"a": 11.137, "b": 14.524, "c": 7.53}, "sites": [["Ca", "4a", 0, 0.0139, 0], ["Ca", "4a", 0, 0.2181, 0.3364], ["Ca", "8b", 0.1659, 0.4769, 0.4245], ["Ca", "8b", 0.1786, 0.2726, 0.9651], ["Sb", "4a", 0, 0.1726, 0.7197], ["As", "4a", 0, 0.3989, 0.152], ["As", "8b", 0.1963, 0.1077, 0.2127]], "relaxed_in": "r²SCAN+rVV10", "starting_structure": "a calculated one from the Alexandria database"}, "ground_state": {"method": "r²SCAN+rVV10", "program": "dft", "energy_above_hull_meV_per_atom": 86, "magnetic_order": "none"}, "notes_on_the_results": {"notes": ["By Löwdin's projections, As1's p orbital along the axis of Vzz holds 1.48 electrons, and the two across it 1.46 each on average; As2's p orbital along the axis of Vzz holds 1.43 electrons, and the two across it 1.46 each on average. These counts move charge from anions to cations, so they compare only between sites with like neighbours, and to about 0.03 electron. In our tests an imbalance of under 0.2 electron followed the gradient poorly.", "Where the asymmetry is near 1, Vzz's sign and axis say little."]}, "run_times": {"this_property": ["r²SCAN+rVV10 single point with electric field gradients (20 atoms, 72 k-points): 28 s on 16 vCPUs (AMD EPYC).", "r²SCAN+rVV10 single point (20 atoms, 72 k-points): 32 s on 16 vCPUs (AMD EPYC).", "Together these used 16 vCPU-minutes."]}}